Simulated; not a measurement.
{"formula": "CrSnGeO6", "space_group": "P4_2nm", "property": "electronic permittivity and Born charges", "method": {"name": "HSE06 perturbation theory, with the ions held, on the structure from r²SCAN+U (U = 1 eV on Cr), in its magnetic order", "program": "dft", "known_error": "In our tests of HSE06 on 15 magnetic insulators, beside four in which it gave no value or didn't finish, the electronic permittivity was typically 6% from the measured one, and no crystal's mean error was much over 10%, except in two compounds of Eu, whose values were 20 and 51% too high."}, "notes": ["The indices and the reflectance, at normal incidence, hold well below the gap and above the vibrations, and the polarisability is by Clausius and Mossotti's relation. A single permittivity is a mean over directions, and the single index and the reflectance follow from the mean electronic permittivity. The principal indices are listed lowest first, and the birefringence is their spread.", "Tensors have x along a and y in the plane of a and b, and a Born tensor is that of the atom at its site's listed position, with a row for each direction of the field. An element's sites are numbered in the structure's order.", "The structure's stability wasn't tested in HSE06.", "The values leave out spin–orbit coupling.", "The remaining notes are on the crystal's structure and ground state.", "r²SCAN+U can choose the wrong magnetic order, or give one to a crystal that really has none."], "caution": "Some of these results are doubtful; see the notes after them.", "structure": {"cell": {"a": 4.521, "c": 9.034}, "sites": [["Cr", "2a", 0, 0, 0], ["Sn", "2a", 0, 0, 0.3318], ["Ge", "2a", 0, 0, 0.6669], ["O", "4c", 0.1833, 0.1833, 0.8306], ["O", "4c", 0.2022, 0.2022, 0.5091], ["O", "4c", 0.2043, 0.2043, 0.1575]], "relaxed_in": "r²SCAN+U (U = 1 eV on Cr)", "starting_structure": "a calculated one from the Alexandria database"}, "values": {"electronic_permittivity": 5.27, "refractive_index": 2.3, "principal_refractive_indices": [2.28, 2.28, 2.327], "birefringence": 0.047, "reflectance_below_the_gap": 0.155, "electronic_polarisability_Å3_per_formula_unit": 12.9, "electronic_permittivity_tensor": [[5.2, 0, 0], [0, 5.2, 0], [0, 0, 5.41]], "born_charges_e": [{"site": "Cr", "mean": 5.35, "tensor": [[5.29, -1.31, 0], [-1.31, 5.29, 0], [0, 0, 5.45]]}, {"site": "Sn", "mean": 4.61, "tensor": [[4.53, -0.2, 0], [-0.2, 4.53, 0], [0, 0, 4.77]]}, {"site": "Ge", "mean": 4.83, "tensor": [[4.83, -0.32, 0], [-0.32, 4.83, 0], [0, 0, 4.82]]}, {"site": "O1", "mean": -2.34, "tensor": [[-2.06, -0.63, 0.33], [-0.63, -2.06, 0.33], [0.45, 0.45, -2.91]]}, {"site": "O2", "mean": -2.63, "tensor": [[-3.01, -1.67, 0.08], [-1.67, -3.01, 0.08], [0.07, 0.07, -1.88]]}, {"site": "O3", "mean": -2.42, "tensor": [[-2.26, -0.84, -0.53], [-0.84, -2.26, -0.53], [-0.49, -0.49, -2.72]]}]}, "ground_state": {"method": "r²SCAN+U", "program": "dft", "energy_above_hull_meV_per_atom": 61, "magnetic_order": "ferromagnetic", "kind_of_order_is_decided_in_this_method": false}, "notes_on_the_results": {"notes": ["Where the gap without exact exchange is narrow or closed, as it is here, HSE06's electronic permittivity can be far off.", "The remaining notes are on the crystal's structure and ground state.", "The magnetic order is undecided, since the lowest states are too close to rank with confidence.", "The gap depends on the order: in r²SCAN+U and on the same k-points, another state, with opposed spins and no net moment, has a gap that is 0.25 eV wider.", "In our tests on oxides of tetravalent or pentavalent Cr, so narrow a gap in r²SCAN with a U was typically a quarter of HSE06's. So it may be several times too narrow, though the only one that we could set against measurement was too wide."]}, "run_times": {"this_property": ["HSE06 single point (18 atoms, 75 k-points, spin-polarised): 2.6 min on 16 vCPUs (AMD EPYC).", "HSE06 DFPT permittivity and Born charges with their ground state (18 atoms, 75 k-points, further k-points of its own for the field's response, spin-polarised): 4.3 min on 32 vCPUs (AMD EPYC).", "Together these used 3.0 vCPU-hours."]}}